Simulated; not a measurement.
{"property": "adsorption energy", "adsorbate": "CHF3", "adsorbate_name": "trifluoromethane", "adsorbate_formula": "CHF3", "surface": "bare Rh(111)", "series": ["Adsorption of the fluoromethanes on bare Rh(111), changing the number of F", "Adsorption of compounds of C on bare Rh(111), changing the ligands", "Adsorption of CHF3 on the close-packed faces of bare metals, changing the metal"], "definition": "The energy of the slab with one adsorbate, less those of the relaxed clean slab and the free adsorbate, so that a negative one means binding. It has no zero-point, thermal or spin–orbit term.", "method": "Plane-wave PAW DFT, with a dipole correction and Gaussian smearing of 0.2 eV, extrapolated to none. r²SCAN+rVV10 relaxed the slabs at a cutoff of 570 eV with a shifted 2×2 mesh, and their energies are single points with a Γ-centred 3×3 mesh. rev-vdW-DF2 and vdW-DF2 each relaxed the lowest structure and its references again, with no search of its own (so a looser form may be lower in it) and with the slab scaled to its own lattice, at 510 eV (570 for vdW-DF2). The free adsorbate is in a box, at Γ with 0.01 eV of smearing. The DFT code's cutoffs are the middle of a smooth edge, and its single points have its search for lower electronic states. The slab's runs have no spin, though r²SCAN+rVV10 would lower the clean one's free energy at this smearing by 0.10 eV by making it magnetic, which is probably an artefact.", "slab": "The slab was cut from the bulk crystal, with 4 atomic layers. The lowest 2 are held at the bulk's places. Its cell has 64 Rh, and one adsorbate on one side, which is 1.01 per nm².", "search": "The learned potential PET-MAD with D3 and another learned potential proposed poses from 208 starts and 48 further moves. DFT took a few steps in 10 trials, and went on to relax 4. The search was for the whole molecule, and didn't look for its reactions, whose products may lie much lower. Starts were put in contact, so a barrier may lie between the gas and a structure here.", "known_errors": "Against 16 measured energies of NH₃ and small organic molecules on Cu, Ag, Au and Pt, r²SCAN+rVV10 failed our check. It missed them by 0.22 eV on average (31% of their mean), always binding too strongly, and changes between like cases by 0.22 eV (42%). The other methods' errors in the energies were 11% in rev-vdW-DF2, 34% in vdW-DF2 and 55% in RPBE (4 cases). None of those adsorbates had F. Against the RPA on its own structures, on Cu, Ru, Mo and TiN, r²SCAN+rVV10 bound molecules more strongly by 0.42 eV on average (44%, in 38 cases), and atoms and radicals by 0.45 eV (12%, in 17). rev-vdW-DF2 did so by 21% and 13%. In 70 random cases, two searches that were at least as thorough as this one differed by over 0.05 eV in five (by up to 1.2 eV, or about 50%), and in a sixth only one of them found a minimum with the molecule whole. So a lower structure is missed in a few per cent or more. In 25 cases, 1.3 to 2 times the area moved the energy by 0.02 eV on average (1%), and 0.19 at most. On ten metallic faces two more held layers moved CO's and O's energies by 0.06 eV on average (2%), and by 0.13 at most.", "adsorption_energy_eV": {"r²SCAN+rVV10": -0.3, "rev-vdW-DF2": -0.18, "vdW-DF2": -0.2}, "agreement": "The 3 functionals agree on the sign. They span 0.12 eV, or 40% of r²SCAN+rVV10's value.", "in_r²SCAN+rVV10": {"geometry": {"about": "A bond here is a distance within 0.4 Å of the sum of two covalent radii, or 0.3 Å with H.", "binding": "No atom of it is within bonding distance of the surface, and it has no ordinary hydrogen bond.", "pair_that_comes_nearest_to_a_bond_ang": {"adsorbate F to surface Rh": 2.98}, "height_of_its_lowest_F_over_the_outermost_Rh_ang": 2.97, "its_most_changed_bonds_free_and_adsorbed_ang": {"C–F": [[1.338, 1.331], [1.338, 1.345], [1.339, 1.344]], "C–H": [[1.091, 1.095]]}, "largest_move_in_the_slab_but_for_H_ang": {"Rh": 0.01}, "shortest_distance_to_its_periodic_images_ang": 8.54}, "parts_of_the_energy_eV": {"straining_the_slab": 0.0, "straining_the_adsorbate": 0.0, "joining_the_two_in_those_shapes": -0.3}, "rVV10's_term_within_the_whole_eV": -0.2, "bader_charges_e": {"net_on_the_adsorbate's_atoms": -0.05}, "dipole_of_the_free_adsorbate_debye": 1.56, "work_function_clean_and_covered_eV": [5.23, 5.28], "d_band_centre_of_the_clean_site_from_the_fermi_level_eV": {"Rh": -1.91}, "vibrations": {"about": "Harmonic and unscaled. The slab is fixed. Modes against the surface are rough, and those under 100 cm⁻¹ aren't listed.", "free_per_cm": [3102, 1376, 1375, 1133, 1128, 1125, 696, 503, 503], "adsorbed_per_cm": [3047, 1359, 1357, 1147, 1101, 1081, 691, 503, 500], "change_of_zero_point_energy_on_adsorption_eV": 0.01}, "structure": {"about": "In Å, from the slab's nearest atom, with z along the outward normal.", "cell_ang": [[10.714, 0.0, 0.0], [-5.357, 9.279, 0.0], [0.0, 0.0, 23.0]], "adsorbate": ["C -1.34 0.75 3.32", "H -0.52 0.28 2.78", "F -1.20 0.65 4.64", "F -2.51 0.18 2.98", "F -1.42 2.06 3.00"], "nearest_atoms_of_the_slab": ["Rh 0.00 0.00 0.00", "Rh -2.69 0.00 0.01", "Rh -1.34 2.33 0.01", "Rh -1.34 -2.32 0.01", "Rh 1.34 2.32 0.01", "Rh -4.03 2.33 0.00", "Rh -5.36 0.00 0.01", "Rh -2.68 4.65 0.01", "Rh -4.02 -2.32 0.01", "Rh 0.00 4.64 0.01"]}}, "as_the_other_functionals_relaxed_it": {"rev-vdW-DF2": {"lattice_longer_by_percent": 0.6, "distance_from_its_H_to_Rh_ang": 2.98}, "vdW-DF2": {"lattice_longer_by_percent": 4.3, "distance_from_its_F_to_Rh_ang": 3.35}}, "orbital_levels_from_the_vacuum_eV": {"about": "An empty level within 1.2 eV of the vacuum is left out.", "r²SCAN+rVV10": {"free_adsorbate": {"highest_filled": -9.95}}}, "runs_below": "They are those on the slab with its adsorbate, and any that ran out of memory. The references' had like inputs, and are left out with their warnings. The first steps were stopped after six on purpose, which the DFT code can call a failure.", "run_times": ["relaxations with a learned potential, and not DFT (69 atoms): 17 s on one shared H100.", "search for poses with the learned potential PET-MAD-S 1.6.0 and D3 (69 atoms): 851 s on 16 vCPUs (Intel Xeon).", "r²SCAN+rVV10 first steps from several poses in the DFT code, 3 runs (69 atoms): 603 to 1,044 s each on 8 vCPUs (AMD EPYC, Intel Xeon).", "r²SCAN+rVV10 relaxation, 3 runs (69 atoms): 143 to 252 s each on 8 vCPUs (AMD EPYC).", "r²SCAN+rVV10 forces at displaced structures, for vibrations, in the DFT code (69 atoms): 2,121 s on 8 vCPUs (AMD EPYC).", "r²SCAN+rVV10 single point (69 atoms): 1,402 s on 8 vCPUs (Intel Xeon).", "rev-vdW-DF2 relaxation (69 atoms): 534 s on 8 vCPUs (Intel Xeon).", "rev-vdW-DF2 single point (69 atoms): 202 s on 8 vCPUs (Intel Xeon).", "vdW-DF2 relaxation (69 atoms): 181 s on 8 vCPUs (AMD EPYC).", "vdW-DF2 single point (69 atoms): 162 s on 8 vCPUs (Intel Xeon)."]}